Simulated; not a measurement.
{"formula": "HfPt", "space_group": "Cmcm", "property": "relaxed structure and ground state", "method": {"name": "r²SCAN+rVV10", "program": "dft", "spin_orbit_shift_from": {"band gap": "r²SCAN+rVV10+SOC", "formation energy": "r²SCAN+rVV10+SOC"}, "in_general": "The crystal is relaxed with density functional theory in a plane-wave PAW code, using r²SCAN+rVV10, with spin. That is r²SCAN, a meta-GGA functional, with the nonlocal rVV10 term for dispersion forces. DFT starts from a learned potential's guess (PET-MAD or PET-OMat) where that lies near the starting structure, and from the starting structure too where the guess goes far. A few collinear magnetic orders are tried wherever a moment survives, and the relaxation keeps the starting symmetry unless such an order lowers it. All this is at 0 K, for perfectly ordered crystals, without zero-point energy, spin–orbit coupling or a Hubbard U.", "caveats": ["In tests, the formation energies of hafnium's oxides and nitrides differed by up to 0.07 eV per atom between programs that used the same functional."]}, "structure": {"cell": {"a": 3.36, "b": 10.287, "c": 4.271}, "sites": [["Hf", "4c", 0, 0.1422, 0.25], ["Pt", "4c", 0, 0.4076, 0.25]], "relaxed_in": "r²SCAN+rVV10", "starting_structure": "a calculated one from the Materials Project", "before_relaxation": {"space_group": "Cmcm", "cell": {"a": 3.37, "b": 10.32, "c": 4.263}, "sites": [["Hf", "4c", 0, 0.1423, 0.25], ["Pt", "4c", 0, 0.4069, 0.25]]}}, "values": {"volume_Å3_per_atom": 18.45, "density_g_per_cm3": 16.81, "formation_energy_eV_per_atom": -1.21, "cohesive_energy_eV_per_atom": 7.61, "band_gap_eV": 0.0, "formation_energy_with_spin_orbit_eV_per_atom": -1.207, "band_gap_with_spin_orbit_eV": 0.0, "magnetic_order": "none"}, "notes_on_the_results": {"notes": ["Relaxed HfPt: space group Cmcm, 4 atoms in the primitive cell, 18.45 Å³ per atom, 16.81 g/cm³", "Neighbours: Hf has 7 Pt (1 at 2.73, 4 at 2.76 and 2 at 2.94 Å) and 6 Hf (2 at 3.36 and 4 at 3.51 Å). Pt has 7 Hf (1 at 2.73, 4 at 2.76 and 2 at 2.94 Å) and 2 Pt at 2.86 Å.", "Formation energy: −1.210 eV per atom, from hcp Hf (space group P6_3/mmc) and fcc Pt (space group Fm-3m).", "Cohesive energy: 7.61 eV per atom, from free atoms. The elements' own are Hf 6.69, Pt 6.12. The calculated values leave out spin–orbit coupling, which lowers the cohesive energy of this crystal by 0.44 eV per atom, to 7.17. That estimate combines the change in its formation energy with those in the elements' own cohesive energies.", "Magnetism: no moments. No lower state came from starting with parallel spins.", "Band gap (r²SCAN+rVV10): none, so it is a metal. The density of states at the Fermi level, averaged over about 0.1 eV, is 0.39 per eV per atom.", "In r²SCAN+rVV10 it is a metal with spin–orbit coupling and without it. The coupling raises the density of states at the Fermi level by 0.02 per eV per atom, to 0.41.", "In r²SCAN+rVV10 the coupling raises the formation energy by 0.003 eV per atom, to −1.207."]}, "run_times": {"this_calculation": ["r²SCAN+rVV10 single point, 4 runs (4 atoms): from 5 s (432 k-points, light settings) to 16 s (144 k-points, spin-polarised) on 4 vCPUs, summing to 36 s.", "r²SCAN+rVV10 relaxation (4 atoms, 540 k-points, 6 steps): 13 s on 4 vCPUs (AMD EPYC).", "r²SCAN+rVV10 relaxation (4 atoms, 3,000 k-points, 5 steps): 20 s on 16 vCPUs (Intel Xeon).", "r²SCAN+rVV10 single point with band energies (4 atoms, 576 k-points, bands at 490 k-points): 8 s on 16 vCPUs (Intel Xeon).", "r²SCAN+rVV10 single point with density of states (4 atoms, 1,944 k-points): 12 s on 16 vCPUs (Intel Xeon).", "r²SCAN+rVV10+SOC single point with density of states (4 atoms, 1,944 k-points): 28 s on 16 vCPUs (AMD EPYC).", "Together these used 21 vCPU-minutes."]}}